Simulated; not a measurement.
{"property": "binding of a point defect to a dislocation", "host": "ZnS", "host_structure": "zinc-blende", "dislocation": "30° Shockley partial", "burgers_vector": "1/6⟨112⟩, 2.20 Å long", "line": "⟨110⟩", "glide_plane": "{111}", "core": "Zn core", "form": "glide set, unreconstructed", "defect": "interstitial H", "series": ["Interstitials at the 30° Shockley partial (Zn core) in ZnS, by defect", "Interstitial H at the dislocations of ZnS, by dislocation"], "definition": "The defect's energy in the perfect crystal less that at its best place found at the core, each over the same cell without it, so that a positive value means attraction. The defect is defined by the atoms added and removed, and may take any shape. The main value has the Fermi level at the middle of each method's own gap, and on each side the charge that HSE06 makes stable there, among those found. The cores' own bands keep their filling.", "cell": "A periodic cell of 576 atoms, 15.2 Å long along the line, has two straight dislocations of opposite sign, joined by a ribbon of intrinsic stacking fault. Each lies 18 Å from the nearest other, and the cell was strained to cancel its mean stress, except along the line. The two cores are chemically unlike, and can carry opposite charges, which shifts each one's electrostatic potential. One dislocation takes the defect.", "method": "Plane-wave PAW DFT in our DFT code, at 0 K, with no vibrations or spin–orbit coupling. Every run has a cutoff of 330 eV (the middle of its fade, and below the program's default for many elements) and Gaussian smearing of 0.01 eV. r²SCAN relaxed the structures, at its own lattice. The values in HSE06 and a dielectric-dependent r²SCAN hybrid (18.4% exact exchange, which is 1/ε∞ in r²SCAN) are single points on those. Each supercell's energy follows our DFT code's search for lower electronic states, magnetic ones included. The reference is a perfect supercell of 576 atoms with the same length along the line. Forces are under 0.02 eV/Å, at the k-point (¼, ¼, ¼). Charged cells have Kumagai and Oba's correction, with r²SCAN's static permittivity (a mean of 8.5), and the two cells are aligned by the potential at the atoms farthest from the cores. A charge counts only where our own test finds its carriers bound to the defect, and not spread through the cell or along a core. A carrier that only a hybrid's own relaxation would trap is missed.", "search": "At the core the learned potential PET-MAD made 96 relaxations, from unlike hollows and other places and from random leaps. At each charge of the main search another learned potential relaxed 76 starts. DFT relaxed 19 structures: the lowest of those, and at other charges its own lowest. The perfect crystal was searched likewise, with 13 in DFT.", "known_errors": "This kind of calculation missed its small check against measurements. In Si, r²SCAN binds neutral O 44% and neutral B 90% more strongly than measured, and neutral Au 53% more weakly, though measurements average over sites. A weaker check of sites, mostly against images of nitride alloys, passed with 9 of 10: in eight cases in GaN, AlN and diamond (four from one experiment) r²SCAN puts the solute on the observed side of the core, as its size alone would, and in GaN it picks the dislocation that gathers more Al, but not the one that gathers more Mg. Binding energies in other hosts, and the charge levels, are unchecked. In 15 repeats, a cell with 1.8 times the atoms changed r²SCAN's binding by 0.025 eV (3%) on average, and by up to 0.08 eV (20%) for a charged dopant in GaAs. In 5, a longer line changed it by 0.016 eV (1%) on average. In 29 random cases, two searches from different seeds, one twice as wide and neither with exchanges of atoms, gave main values within 0.05 eV in 25. For a vacancy and an interstitial in SiC they differed by 0.6 and 0.7 eV (19 and 66%). In 6 cases the energy at some charge differed by over 0.1 eV, so the other charges and the levels are less sure. On 67 bindings in 14 semiconductors, r²SCAN in VASP differed by 0.024 eV (2%) on average, and at most by 0.18 eV (43%), for Cu in InP. That leaves out five in which VASP ended in another spin state, and those in which it gave no value. In 58 tests of r²SCAN, PBEsol and RPBE on small cells, these settings gave forces within 0.5% of those at 600 eV with the default cores.", "doubts": ["A charged defect's binding here includes the electrostatic potential of a charged line, which depends on the distance to the other core, and in a real crystal on its screening."], "charge": {"at_the_core": -1, "in_the_perfect_crystal": 1}, "binding_energy_eV": {"r²SCAN": 1.63, "HSE06": 1.26, "dielectric-dependent r²SCAN hybrid": 1.5}, "agreement": "All find attraction. They span 0.37 eV, or 25% of their mean size.", "second_code": {"about": "r²SCAN single points on the same structures and k-points, in VASP at 520 eV with its own PAW files and from the same starting moments, with the charge +1 on both sides.", "binding_eV": {"VASP": -0.07, "our DFT code": -0.09}}, "by_charge": {"+1": {"r²SCAN at the core": "1 S at 1.35 Å, 0.0 μB", "r²SCAN in the perfect crystal": "1 S at 1.34 Å, 0.0 μB", "binding_eV": {"r²SCAN": -0.09, "HSE06": -0.09}}, "0": {"r²SCAN at the core": "1 S at 1.35 Å, 1.0 μB, and metastable, as freeing carriers to a band gains 0.67 eV", "r²SCAN in the perfect crystal": "4 Zn + 6 S at 2.28–2.74 Å, 1.0 μB"}, "−1": {"r²SCAN at the core": "2 Zn at 1.61 Å, 0.0 μB", "r²SCAN in the perfect crystal": "2 Zn at 1.78–1.79 Å, 0.0 μB", "binding_eV": {"r²SCAN": 2.33, "HSE06": 2.31}}, "−2": {"r²SCAN at the core": "2 Zn at 1.61 Å, 1.0 μB, but not stable while the clean core is neutral, so the core itself may hold these carriers", "r²SCAN in the perfect crystal": "not calculated"}, "−3": {"r²SCAN at the core": "2 Zn at 1.61 Å, 0.0 μB, but not stable while the clean core is neutral, so the core itself may hold these carriers", "r²SCAN in the perfect crystal": "not calculated"}}, "charge_levels": {"about": "Transitions between the charges that count, in eV above the perfect crystal's valence edge, so with no shallow, hydrogen-like ones. HSE06 has only the charges that r²SCAN makes stable, or nearly so, in or near its gap, at the core or in the crystal. The core's are given only within the window in which the clean core stays neutral, as judged by the clean array's bands and by opening or forming a bond to trap two carriers, with like trials of one.", "r²SCAN": {"crystal's_gap": 2.71, "in_the_perfect_crystal": {"+1/−1": 1.71}, "window": [0.99, 1.88], "at_the_core": "none found", "binding_eV_with_the_Fermi_level_at_the_window's_ends": [0.9, 2.33]}, "HSE06": {"crystal's_gap": 3.38, "in_the_perfect_crystal": {"+1/−1": 2.21}, "window": [1.05, 2.42], "at_the_core": "none found", "binding_eV_with_the_Fermi_level_at_the_window's_ends": [-0.01, 2.31]}}, "by_place": {"about": "r²SCAN's binding at each unlike place that it relaxed, with the charge +1 there and in the perfect crystal. It leaves out 1 where the defect didn't hold that charge or the other dislocation changed, which may be lower.", "columns": ["x from the core's middle (Å)", "y", "the clean site's volume (% over the crystal's)", "nearest atoms", "binding (eV)"], "rows": [[1.6, -6.9, 1.5, "1 S at 1.35 Å", -0.09], [-0.3, -4.9, 3.0, "1 S at 1.35 Å", -0.15], [-4.0, 2.1, -1.0, "1 S at 1.35 Å", -0.24], [-5.6, -0.4, 0.0, "1 S at 1.34 Å", -0.25]]}, "structures_in_r²SCAN": {"about": "Of the main states. Atoms are given in Å from the guest, with z along the line, and at the core y normal to {111}. The crystal's nearest neighbours are 2.33 Å apart. An interstitial's clean site is the six nearest atoms of the clean cell. A Löwdin charge depends on its basis, and suits only a comparison of the two places.", "clean_core": {"period_ang": 3.81, "in_7.62_ang_of_line": {"rings_of_3_4_5_or_7_atoms": {}, "atoms_without_their_four_usual_neighbours": {"Zn bonded to 3 S": 2}}, "shortest_and_longest_bonds_ang": {"Zn–S": [2.24, 2.41]}, "least_and_greatest_bond_angle_deg": [95, 126]}, "at_the_core": {"ang_from_the_core's_middle": 0.1, "side": "level with its middle", "clean_site's_Voronoi_volume_percent_over_the_crystal's": 5.1, "electron's_potential_energy_at_the_clean_site_over_the_far_atoms'_eV": -0.82, "nearest_atoms": "2 Zn at 1.61 Å", "host_atoms_that_moved_over_0.3_bonds": 0, "Lowdin_charge_e": -0.67, "moment_added_to_the_cell_muB": 0.0, "charge_correction_eV": 0.09, "atoms": ["H 0.00 0.00 0.00", "Zn 0.04 0.00 1.61", "Zn -0.07 0.00 -1.61", "S 2.07 -1.07 1.58", "S -2.10 -1.05 -1.58", "S -0.05 2.28 -1.92", "S 0.00 2.27 1.97", "Zn 3.06 -0.25 -0.39", "Zn -3.09 -0.23 0.39", "S 1.87 -1.00 -2.34", "S -1.91 -0.98 2.35", "Zn -1.09 3.01 0.05", "S 3.19 2.09 -0.19", "S -3.23 2.10 0.22", "Zn -1.73 -3.35 -1.18", "Zn 1.75 -3.37 1.17", "Zn 2.19 2.97 1.73", "S -0.50 -4.03 0.78"]}, "in_the_perfect_crystal": {"nearest_atoms": "1 S at 1.34 Å", "host_atoms_that_moved_over_0.3_bonds": 1, "Lowdin_charge_e": 0.08, "moment_added_to_the_cell_muB": 0.0, "charge_correction_eV": 0.09, "atoms": ["H 0.00 0.00 0.00", "S -0.01 1.34 -0.01", "Zn -0.01 -2.12 -0.01", "Zn 2.35 1.85 -0.01", "Zn -1.19 1.85 2.03", "Zn -1.19 1.85 -2.05", "S 1.12 -2.18 1.94", "S 1.12 -2.18 -1.95", "S -2.26 -2.18 -0.01", "S 3.30 0.97 1.91", "S 0.00 0.97 3.81", "S 3.30 0.97 -1.92", "S -3.32 0.97 1.90", "S 0.00 0.97 -3.82", "S -3.32 0.97 -1.91", "Zn 3.33 -1.36 1.89", "Zn -0.04 -1.36 3.83", "Zn 3.33 -1.36 -1.90", "Zn -0.04 -1.36 -3.85", "Zn -3.32 -1.36 1.94", "Zn -3.32 -1.36 -1.95"]}}, "run_times": ["r²SCAN relaxation of the host alone in the dipole's cell, with a search for lower electronic states, in our DFT code (576 atoms): 43 s on one H100.", "a search of a defect's sites and shapes, with the learned potential PET-MAD, 2 runs (576 atoms): 396 to 747 s each on 16 vCPUs (AMD EPYC 9755).", "r²SCAN relaxation of the defect in the dipole's cell, with a search for lower electronic states, in our DFT code, 19 runs (577 atoms): 41 to 339 s each on one H100.", "relaxations with a learned potential, and not DFT, 11 runs (577 atoms): 13 to 36 s each on one shared H100.", "r²SCAN relaxation of the host after the guest has left, in the dipole's cell, with a search for lower electronic states, in our DFT code, 6 runs (576 atoms): 44 to 63 s each on one H100.", "HSE06 single point of the defect in the dipole's cell, with a search for lower electronic states, in our DFT code, 5 runs (577 atoms): 87 to 92 s each on one H100.", "HSE06 single point of the host alone in the dipole's cell, with a search for lower electronic states, in our DFT code (576 atoms): 93 s on one H100.", "r²SCAN relaxation of carriers that the clean core traps, in the dipole's cell, with a search for lower electronic states, in our DFT code, 6 runs (576 atoms): 62 to 359 s each on one H100.", "HSE06 single point of carriers that the clean core traps, in the dipole's cell, with a search for lower electronic states, in our DFT code, 3 runs (576 atoms): 88 to 90 s each on one H100.", "dielectric-dependent r²SCAN hybrid single point of the defect in the dipole's cell, with a search for lower electronic states, in our DFT code (577 atoms): 127 s on one H100.", "dielectric-dependent r²SCAN hybrid single point of the host alone in the dipole's cell, with a search for lower electronic states, in our DFT code (576 atoms): 127 s on one H100.", "r²SCAN relaxation of the host alone in the perfect supercell, with a search for lower electronic states, in our DFT code (576 atoms): 36 s on one H100.", "r²SCAN relaxation of the defect in the perfect supercell, with a search for lower electronic states, in our DFT code, 13 runs (577 atoms): 40 to 143 s each on one H100.", "HSE06 single point of the defect in the perfect supercell, with a search for lower electronic states, in our DFT code, 2 runs (577 atoms): 89 to 95 s each on one H100.", "HSE06 single point of the host alone in the perfect supercell, with a search for lower electronic states, in our DFT code (576 atoms): 92 s on one H100.", "dielectric-dependent r²SCAN hybrid single point of the defect in the perfect supercell, with a search for lower electronic states, in our DFT code (577 atoms): 138 s on one H100.", "dielectric-dependent r²SCAN hybrid single point of the host alone in the perfect supercell, with a search for lower electronic states, in our DFT code (576 atoms): 130 s on one H100."]}